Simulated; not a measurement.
{"formula": "OsCl4", "space_group": "Cmmm", "property": "Mössbauer parameters", "of": {"nucleus": "189Os"}, "method": {"name": "r²SCAN+rVV10", "program": "dft", "known_error": "These runs use the DFT code's usual PAW data, as the ground state did."}, "notes": ["The parameters are for atoms at rest. Velocities are for the γ ray of 36.2 keV. The coupling is eQVzz, for the ground level's tabulated quadrupole moment Q of +860 mb (Stone, IAEA, INDC(NDS)-0833, 2021).", "The hyperfine field rests on the calculated magnetic order, leaves out its orbital and dipolar parts, which can be as large, and isn't given as a value. It has hardly been tested at this nucleus, and may be several times off.", "The isomer shift is against a source of ¹⁸⁹Ir, from the density at the nucleus by a straight line that is fitted to the measured shifts of 5 sites. So few sites, none of them in an alloy, make the known error itself unsure, and three of them are complex ions, which we calculated in salts of our own choice. We haven't compared this nucleus's calculated couplings with measured ones.", "Spin–orbit coupling is left out, which can move the gradients at and beside Os. In our tests it moved some heavy elements' by next to nothing, and Bi's in Bi₂Se₃ by over half.", "The gradients are those of the magnetic state, whose order, uneven filling of the orbitals or slight distortion can give a site a gradient or an asymmetry that the structure's symmetry forbids.", "The gradient at Os depends on how its open d shell is filled, which spin–orbit coupling, left out here, can change. In our tests on four salts of Fe with nearly degenerate d orbitals, the splittings were mostly 1.6 to 3 times too large.", "The remaining notes are on the crystal's structure and ground state.", "Without a U, the gap in r²SCAN+rVV10 of a compound with moments on an open d shell can be several times too narrow.", "The magnetic orders were compared without spin–orbit coupling, which is strong on Os, and can change which is lowest.", "r²SCAN+rVV10 can choose the wrong magnetic order, or give one to a crystal that really has none."], "caution": "The crystal's structure or ground state is in some doubt; see the notes after the results.", "values": {"sites": {"Os": {"isomer_shift_mm_per_s": 0.83, "quadrupole_coupling_mm_per_s": 3.5, "Vzz_1e21_V_per_m2": 4.91, "asymmetry": 0.42, "Vzz_axis": "along b", "contact_hyperfine_field_T": null}}}, "structure": {"cell": {"a": 7.949, "b": 8.169, "c": 3.585}, "sites": [["Os", "2a", 0, 0, 0], ["Cl", "4g", 0.2846, 0, 0], ["Cl", "4j", 0, 0.1911, 0.5]], "relaxed_in": "r²SCAN+rVV10", "starting_structure": "a calculated one from the Materials Project"}, "ground_state": {"method": "r²SCAN+rVV10", "program": "dft", "energy_above_hull_meV_per_atom": 0, "magnetic_order": "antiferromagnetic"}, "notes_on_the_results": {"notes": ["At Os the calculation gives a contact hyperfine field of size 56.9 T.", "By Löwdin's projections in the DFT code, Os's d orbitals hold 6.43 electrons, and dxy + dx²−y² − (dxz + dyz)/2 − dz² is −0.29, with z along the axis of Vzz. These counts move charge from anions to cations, so they compare only between sites with like neighbours, and to about 0.03 electron. A positive imbalance makes Vzz more positive, but uneven p orbitals, which aren't counted, often outweigh it.", "The remaining notes are on the crystal's structure and ground state.", "Learned potentials relaxed some other structures of this formula and put them higher, and DFT didn't calculate them, so one may still be lower.", "By the formula's charges, its Os has four 5d electrons, and in an octahedron spin–orbit coupling usually leaves such an ion with no moment (J = 0). So the real crystal may well have no moments on Os, and no order of them. In our tests K₂OsBr₆ and Ba₂YIrO₆ kept their moments even with the coupling, though both are really non-magnetic (Warzanowski et al., doi:10.1103/PhysRevB.108.125120, 2023; and Hammerath et al., arXiv:1707.06027, 2017)."]}, "run_times": {"this_property": ["r²SCAN+rVV10 single point with electric field gradients (10 atoms, 192 k-points, spin-polarised): 52 s on 4 vCPUs (Intel Xeon).", "r²SCAN+rVV10 single point (10 atoms, 192 k-points, spin-polarised): 13 s on 16 vCPUs (AMD EPYC).", "Together these used 6.9 vCPU-minutes."]}}